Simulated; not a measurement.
{"formula": "YNiC2", "space_group": "Amm2", "property": "sound speeds, the Debye temperature, and rough estimates of the thermal conductivity", "method": {"name": "Christoffel's equation for sound, starting from the crystal as relaxed in r²SCAN", "program": "dft", "run_in": "r²SCAN", "by_quantity": ["Debye temperature, longitudinal speed of sound, transverse speed of sound: r²SCAN, from the elastic constants"], "in_general": "The elastic constants, from strained cells in the ground state's own method, give the speeds and the Debye temperature. Cahill's model gives the conductivity of a glass, and Slack's formula a rough one for the crystal, with no scattering calculated and the anharmonicity guessed from Poisson's ratio. In our test on 51 measured crystals, with r²SCAN's elastic constants, Slack's was typically off by a factor of 2.6, either way. The ground state's own program gives the stresses. Our own scripts fit the elastic constants to them, and apply the published formulas."}, "values": {"longitudinal_sound_speed_of_a_polycrystal_in_km/s": 7.2, "shear_sound_speed_of_a_polycrystal_in_km/s": 4.21, "Debye_mean_of_the_sound_speeds_in_km/s": 4.63, "highest_sound_speed_in_any_direction_in_km/s": 8.35, "lowest_sound_speed_in_any_direction_in_km/s": 3.81, "acoustic_impedance_of_a_polycrystal_in_MRayl": 42.4, "Debye_temperature_from_the_elastic_constants_in_K": 600, "least_lattice_thermal_conductivity_at_300_K_by_Cahill's_model_in_W/(m_K)": 1.31, "lattice_thermal_conductivity_at_300_K_by_Slack's_formula_in_W/(m_K)": null}, "structure": {"cell": {"a": 3.613, "b": 4.484, "c": 5.979}, "sites": [["Y", "2a", 0, 0, 0], ["Ni", "2b", 0.5, 0, 0.3902], ["C", "4e", 0.5, 0.1524, 0.7001]], "relaxed_in": "r²SCAN", "starting_structure": "a calculated one from the Materials Project"}, "notes_on_the_results": {"notes": ["Sound, from the elastic constants by the DFT code's r²SCAN: in a polycrystal 7.20 km/s lengthwise and 4.21 in shear, from a bulk modulus of 166 GPa, a shear modulus of 104 GPa and a density of 5.88 g/cm³. Its acoustic impedance is 42.4 MRayl.", "The three waves' speeds in km/s are 6.14, 3.98 and 3.81 along a; 8.24, 4.87 and 3.81 along b; 7.59, 4.87 and 3.98 along c. Over all directions they range from 3.81 to 8.35.", "Debye temperature: 600 K, from a mean speed of 4.63 km/s, which is over the single crystal's directions and weights the slowest waves most.", "Cahill's model gives 1.31 W/(m K) at 300 K for the conductivity that its lattice would have as a glass, which is roughly the least that it could have.", "In r²SCAN it is a metal, whose electrons carry and scatter heat, so Slack's estimate is left out."]}, "run_times": {"this_calculation": ["r²SCAN relaxation in a fixed cell for the elastic constants, 6 runs (4 atoms, 20×20×20 k-mesh): from 5.7 min to 21 min (both of those: 5 steps) on 4 vCPUs, summing to 54 min."]}}